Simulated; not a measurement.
{"formula": "SrCuInS3", "space_group": "P2_1/m", "property": "point defect", "of": {"defect": "interstitial H"}, "method": {"name": "r²SCAN supercell at one k-point, searched from several starting structures in PBEsol, corrected for its size, and set against HSE06's band edges", "program": "VASP 6.6.1, with our DFT code for the band edges and the permittivity, and pydefect 0.10.1 for the correction"}, "notes": ["Charges from +1 to −1 were calculated, in a supercell of 48 atoms whose images lie 10.2 Å apart. There, at one mean-value k-point, away from Γ, VASP relaxed twelve defect structures with PBEsol, and then, with r²SCAN, the best at each charge that the defect held. A relaxation stops, often at its first step in the second functional, once it is predicted to gain under 4 meV more in the first or 8 meV in the second, and that gain is counted. One that runs out of steps may have up to 50 meV left. The size correction (after Kumagai and Oba) uses a static permittivity of 12 to 21 by axis.", "H₂ is taken as no richer than at 1000 K and 1 bar, and all else is at 0 K. Steam and hydrogen's other gaseous compounds are counted only as solids at 0 K, so in a crystal that hydrogen reduces easily the true formation energy is higher.", "The remaining notes are on the crystal's structure and ground state.", "r²SCAN puts Cu's and Ag's filled d levels too high, so such a compound's gap is typically 0.6 to 1.1 eV too narrow, and can close."], "caution": "Some of these results are doubtful; see the notes after them.", "structure": {"cell": {"a": 8.117, "b": 3.914, "c": 8.478, "beta": 104.28}, "sites": [["Sr", "2e", 0.1881, 0.25, 0.2435], ["Cu", "2e", 0.0696, 0.25, 0.5795], ["In", "2e", 0.667, 0.25, 0.1561], ["S", "2e", 0.1117, 0.25, 0.8631], ["S", "2e", 0.56, 0.25, 0.8422], ["S", "2e", 0.7754, 0.25, 0.4702]], "relaxed_in": "r²SCAN", "starting_structure": "a calculated one from the Open Quantum Materials Database"}, "values": {"host_band_gap_eV": 1.67, "stable_charges": [1, 0, -1], "transition_levels": [{"charges": "+1/0", "above_valence_band_eV": 1.3, "below_conduction_band_eV": 0.37}, {"charges": "0/-1", "above_valence_band_eV": 1.38, "below_conduction_band_eV": 0.28}], "formation_energy_with_fermi_level_at_valence_band_top_eV": {"+1": 0.82, "0": 2.12, "-1": 3.5}, "formation_energy_with_fermi_level_in_mid_gap_eV": 1.65, "growth_for_these_energies": {"favours_the_defect": "most", "chemical_potentials_from_elements_at_0_K_eV": {"H": -0.71}, "in_equilibrium_with": ["H₂ gas at 1000 K and 1 bar"]}, "unpaired_electrons": {"+1": 0, "0": 1, "-1": 0}, "capture_of_a_carrier": {"charge_before": 0, "captures": "hole", "zero_phonon_line_eV": 1.3, "relaxation_energy_eV": 0.53, "mean_phonon_energy_meV": null, "huang_rhys_factor": null, "classical_barrier_to_nonradiative_capture_eV": null, "emission_peak_if_radiative_eV": 0.76, "emission_width_at_300_K_eV": 0.43}}, "ground_state": {"method": "r²SCAN", "program": "our DFT code", "energy_above_hull_meV_per_atom": 48, "magnetic_order": "none"}, "notes_on_the_results": {"notes": ["Aligned by the mean electrostatic potential, HSE06's valence-band top lies 0.66 eV below r²SCAN's, and its conduction-band bottom 0.01 eV above r²SCAN's, whose gap is 1.00 eV with the supercell's settings. Unless it is said below, a deep level stays put while those edges move, so its depth changes by that edge's shift.", "At a charge of +1, it has 1 S at 1.38 Å. At a charge of 0, with one unpaired electron and 45% of the atoms' spin on one In, it has 1 S at 1.38 Å. At a charge of −1, it has 1 S at 1.39 Å.", "At a charge of 0 the defect can capture a hole from the valence-band top, which frees 1.30 eV. The atoms then rearrange, by 5.1 amu^½ Å in mass-weighted distance, and give 0.53 eV to phonons, so the emission peaks at 0.76 eV. Of that relaxation, 0.12 eV is the correction for the cell's size, mostly for the ions' polarisation beyond it. The motion and its forces are only those within the cell. An atom moves by 1.5 Å or more, so that distance is too long if a like site lies nearer. By the forces that set off that motion, the phonons' mean energy is 40 meV, and so the Huang–Rhys factor is 13. That makes the band 0.34 eV wide at half its height in the cold, and 0.43 eV at 300 K. The two states' parabolas cross 0.27 eV up, which is the classical barrier to capture without light. Any error in HSE06's gap passes into these energies. One pair of parabolas doesn't describe so long a move, so the phonons' energy, the Huang–Rhys factor and the barrier can't be trusted. In our tests in GaN, this method's emission peaks were 0.15 to 0.9 eV too low.", "H is bonded at −1 as it is at +1, so it isn't a hydride there, and the two electrons are on the host.", "The charge 0 is stable by only 0.04 eV, which is within this method's error, so it may not be stable at all. Only its likeliest places were calculated, so a lower one may have been missed. Only the nearest neighbours are listed, so longer bonds may be left out."], "on_the_method": {"known_error": "This sort of defect wasn't checked systematically, but donors' levels deeper than 0.1 eV were 0.4 eV from measured ones on average, and anion vacancies' 0.6 eV; formation energies were 0.5 eV off for Schottky and Frenkel pairs, nearly all in halides, and a like calculation of neutral oxygen vacancies was 0.8 eV off."}}, "run_times": {"this_property": ["Our DFT code, r²SCAN single point (12 atoms, 36 k-points): 11 s on 4 vCPUs (Intel Xeon).", "Our DFT code, HSE06 single point with band energies (12 atoms, 70 k-points, bands at 1 k-point): 97 s on 16 vCPUs (AMD EPYC).", "Our DFT code, r²SCAN single point with band energies (12 atoms, 72 k-points, bands at 4 k-points): 20 s on 4 vCPUs (Intel Xeon).", "Our DFT code, r²SCAN DFPT Γ-point phonons, permittivity and Born charges with their ground state (12 atoms, 80 k-points, further k-points of its own for the field's response): 91 s on 16 vCPUs (Intel Xeon).", "pydefect, finite-size charge corrections, 18 runs: 2 to 3 s each on 4 vCPUs, summing to 38 s.", "Its runs, timed or not, include those on the perfect crystal, and any on an element, but not those behind its hull of competing phases."]}}